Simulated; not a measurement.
{"material": "amorphous SiO₂/largely crystalline HfO₂ with an oxide layer of 50% Ba and 50% In", "family": "dipole layers between amorphous silica and largely crystalline hafnia", "design": {"dopant": "In", "codopant": "Ba", "share": 50}, "added_cations_1e14_per_cm2": {"Ba": 3.63, "In": 3.63}, "method": "Learned potentials made this structure. NEP89 quenched the two films, and PET-MAD relaxed them, and then, with every mass set to 25 u, melted the middle of the stack at 5000 K, held it at 3200 K for 4.5 ps, cooled it to 1400 K in 9 ps and then to 100 K, and relaxed it. r²SCAN at 500 eV (PAW, Γ point, dipole correction) then relaxed it for up to 12 steps, towards 0.12 eV/Å. Atoms tagged 0 stayed where the potentials put them, and those tagged 2 moved as one body. The undoped stacks' and crystalline oxides' values were calculated beforehand in the DFT code, with the same PAW files. A threshold shift is the vacuum step of a blank, which is the same stack with a layer of HfO₂, less this stack's.", "check_against_measurements": "This method missed its check: for six elements, differences between mean shifts were 0.32 V off, where 0.25 was allowed and predicting no change gives 0.44. That supports a large change's direction, and not its size. The other quantities are unchecked. No measured shift was compared for Ba. No measured shift was compared for In.", "limits": "There is no silicon channel, gate metal or fixed charge, and the layer was put at the interface by hand. The potentials have no explicit long-range electrostatics. PET-MAD's energies favour large dipoles more than r²SCAN's do, so it probably exaggerates differences between layers. The slab's free faces can set its gap. The melt's height is fixed by an assumed volume for each oxide, which the added thickness mostly repeats.", "note": "This is one small glass. Its step scatters from glass to glass by 0.6 to 1.2 V, depending on the layer, so only the mean of many is a prediction. A state's shares are as the DFT code divides it among the atoms, and another division would give other shares.", "zero_of_the_shifts": "The blank only adds HfO₂ to HfO₂, which should shift nothing, yet its vacuum step lies 0.26 ± 0.05 V from that of the stack with no layer, for an unknown cause. So the zero of these shifts is unsure by about that much, and those from the blank were mostly more negative than the measured ones.", "threshold_shift_of_all_cells_V": {"mean": -0.942, "standard_error": 0.076, "cells": 127, "mean_from_the_stack_with_no_layer": -0.672}, "r2SCAN": {"vacuum_step_hafnia_less_silica_eV": 0.371, "slab_gap_eV": 2.979, "highest_filled_state_shares": {"O": 0.95, "Si": 0.0, "Hf": 0.04, "In": 0.0, "Ba": 0.0}, "lowest_empty_state_shares": {"O": 0.6, "Si": 0.05, "Hf": 0.04, "In": 0.28, "Ba": 0.03}, "threshold_shift_V": -1.964, "largest_force_left_eV_per_angstrom": 0.423, "dopants": {"Ba": {"effective_coordination_number": 5.45, "oxygen_bond_angstrom": 2.695, "share_of_its_oxygens_on_Si": 0.4, "share_of_its_oxygens_on_Hf": 0.5}, "In": {"effective_coordination_number": 4.2, "oxygen_bond_angstrom": 2.076, "share_of_its_oxygens_on_Si": 0.38, "share_of_its_oxygens_on_Hf": 0.38}}, "Si_O_Si_bridges": 44, "oxygens_on_one_Si": 8, "O_O_bonds": 0}, "structure_from_the_learned_potentials": {"cell_angstrom": [10.5, 10.5, 29.0], "elements": "O O O Si O O Si O O Si Si Si O O Si Si O Si O Si O Si Si Si O O Si O Si O O O Si Si O O Si O O Si O O Si O O O O O O O O O O Si O Si Si O O Si O O O O O O O O Si O O O O O O O Hf Hf Hf Hf Hf Hf O Hf O Hf O O O O Hf O Hf O O O Hf O O Hf O O O O O O Hf Hf O O O O Hf Hf O O O O O O O O O O Hf O O O O O Hf Hf Hf Hf O Hf O Hf O O O O O Hf O O O O In O Ba O O O In In In O Ba Ba O Ba", "tags": "100100001000001110111101111100100010100001000010111100110001100001110101211222212111111212221122221122111111212121212111212221212211222212121221111111111111111111", "positions_angstrom": [[0.648, 3.336, 15.187], [1.394, 6.51, 7.344], [8.62, 4.161, 5.087], [0.511, 6.321, 10.854], [8.257, 10.079, 8.626], [5.277, 7.773, 5.558], [3.845, 8.242, 6.126], [9.301, 0.424, 6.525], [5.104, 8.531, 9.89], [4.896, 7.31, 8.837], [1.675, 0.043, 8.712], [8.517, 4.153, 8.215], [9.757, 8.275, 7.258], [2.667, 0.768, 7.675], [8.364, 9.933, 10.243], [6.947, 2.202, 11.12], [5.885, 2.038, 12.345], [6.628, 7.547, 6.412], [4.336, 6.04, 9.644], [1.203, 1.989, 15.9], [4.111, 1.833, 9.834], [7.412, 7.706, 11.928], [4.367, 3.67, 6.129], [4.678, 8.644, 11.443], [9.78, 9.806, 11.128], [9.985, 5.144, 11.376], [8.397, 4.904, 11.108], [0.451, 7.505, 11.944], [2.022, 5.938, 5.961], [6.277, 7.185, 7.979], [0.283, 9.451, 13.657], [3.202, 4.806, 5.995], [3.911, 0.792, 6.665], [8.727, 9.536, 7.176], [6.421, 2.666, 9.629], [3.847, 7.892, 7.73], [10.076, 8.772, 12.414], [3.892, 2.138, 5.707], [4.679, 3.568, 7.719], [0.535, 7.675, 8.065], [0.061, 2.708, 6.255], [7.666, 0.747, 10.901], [7.195, 4.681, 5.757], [7.486, 8.92, 6.344], [1.434, 8.998, 8.308], [0.747, 5.16, 5.245], [8.594, 8.206, 12.948], [3.81, 9.864, 5.884], [0.046, 6.997, 9.462], [7.721, 8.469, 10.535], [5.958, 8.238, 12.393], [4.241, 10.187, 11.699], [7.202, 4.192, 7.295], [10.064, 4.243, 5.906], [7.513, 6.086, 11.795], [3.532, 5.991, 11.088], [5.148, 2.332, 8.647], [7.341, 6.294, 5.696], [0.371, 0.977, 8.511], [3.4, 0.922, 10.969], [2.144, 0.156, 10.252], [2.702, 7.331, 5.372], [9.688, 4.899, 7.358], [8.979, 2.593, 8.331], [5.714, 4.137, 5.279], [1.965, 5.644, 10.794], [4.237, 4.939, 12.02], [8.192, 4.981, 9.531], [9.943, 1.676, 7.38], [3.535, 7.526, 11.695], [5.21, 1.019, 7.661], [2.388, 2.148, 17.009], [9.973, 1.021, 23.913], [3.895, 3.731, 14.899], [10.412, 1.267, 16.679], [1.224, 3.414, 21.897], [2.976, 4.831, 22.379], [1.224, 2.168, 23.485], [8.229, 7.413, 23.488], [9.867, 5.852, 18.353], [6.476, 4.832, 22.378], [8.236, 3.238, 19.791], [3.11, 7.842, 14.988], [8.146, 8.37, 19.738], [5.074, 7.222, 17.726], [3.116, 0.562, 18.229], [6.366, 7.266, 19.956], [8.235, 8.662, 21.906], [10.134, 7.429, 19.599], [1.225, 5.942, 22.098], [9.976, 10.077, 22.391], [1.227, 8.663, 21.905], [1.31, 3.515, 19.78], [8.043, 7.05, 18.095], [9.98, 8.71, 23.868], [2.975, 8.711, 23.861], [8.225, 2.166, 23.483], [2.973, 3.464, 23.854], [2.827, 2.094, 19.645], [6.391, 5.739, 18.305], [9.974, 3.462, 23.859], [4.724, 0.693, 22.095], [6.19, 1.977, 15.649], [8.208, 9.775, 18.188], [6.614, 9.822, 20.27], [1.21, 10.073, 18.346], [4.616, 8.286, 19.68], [5.011, 3.305, 16.47], [4.727, 5.946, 22.09], [8.114, 1.808, 18.232], [6.473, 3.463, 23.849], [3.005, 4.533, 20.344], [2.973, 10.08, 22.387], [6.505, 0.628, 18.736], [2.98, 6.269, 23.907], [6.481, 4.571, 20.118], [8.227, 0.689, 22.099], [9.924, 4.616, 20.293], [3.296, 10.166, 16.407], [3.049, 9.876, 20.22], [2.975, 1.023, 23.91], [0.991, 4.634, 18.192], [1.223, 0.691, 22.1], [4.722, 3.419, 21.895], [6.474, 10.08, 22.387], [6.43, 2.054, 20.124], [6.477, 6.269, 23.906], [8.309, 4.51, 18.232], [8.231, 3.414, 21.897], [8.228, 5.942, 22.095], [9.863, 0.584, 18.517], [4.6, 3.227, 19.795], [4.723, 2.169, 23.479], [4.728, 7.415, 23.485], [9.976, 6.267, 23.911], [9.976, 4.829, 22.383], [9.886, 9.868, 20.253], [1.227, 7.414, 23.49], [6.341, 9.319, 15.221], [6.478, 8.711, 23.859], [2.807, 7.455, 19.386], [4.726, 8.668, 21.903], [6.472, 1.022, 23.907], [1.306, 8.653, 19.823], [4.631, 4.432, 18.203], [4.9, 1.838, 18.091], [8.026, 3.386, 11.584], [10.184, 2.153, 19.678], [6.712, 0.587, 14.255], [1.643, 1.046, 14.633], [0.105, 1.804, 12.715], [2.85, 1.897, 12.118], [6.39, 4.736, 16.436], [4.883, 9.806, 18.339], [4.679, 8.604, 16.231], [2.093, 9.571, 14.796], [4.2, 3.186, 12.998], [8.556, 1.22, 13.902], [8.57, 3.198, 15.871], [8.729, 8.384, 15.869], [10.333, 6.552, 16.574], [2.128, 5.522, 16.04]]}, "structure_after_r2SCAN": {"cell_angstrom": [10.5, 10.5, 29.0], "elements": "O O O Si O O Si O O Si Si Si O O Si Si O Si O Si O Si Si Si O O Si O Si O O O Si Si O O Si O O Si O O Si O O O O O O O O O O Si O Si Si O O Si O O O O O O O O Si O O O O O O O Hf Hf Hf Hf Hf Hf O Hf O Hf O O O O Hf O Hf O O O Hf O O Hf O O O O O O Hf Hf O O O O Hf Hf O O O O O O O O O O Hf O O O O O Hf Hf Hf Hf O Hf O Hf O O O O O Hf O O O O In O Ba O O O In In In O Ba Ba O Ba", "tags": "100100001000001110111101111100100010100001000010111100110001100001110101211222212111111212221122221122111111212121212111212221212211222212121221111111111111111111", "positions_angstrom": [[0.412, 4.044, 14.812], [1.394, 6.51, 7.344], [8.62, 4.161, 5.087], [0.546, 6.359, 10.882], [8.257, 10.079, 8.626], [5.277, 7.773, 5.558], [3.845, 8.242, 6.126], [9.301, 0.424, 6.525], [5.098, 8.477, 9.934], [4.896, 7.31, 8.837], [1.675, 0.043, 8.712], [8.517, 4.153, 8.215], [9.757, 8.275, 7.258], [2.667, 0.768, 7.675], [8.389, 9.975, 10.225], [6.964, 2.258, 11.022], [5.843, 2.025, 12.144], [6.628, 7.547, 6.412], [4.287, 6.018, 9.549], [0.948, 2.737, 15.601], [4.144, 1.832, 9.846], [7.444, 7.8, 11.961], [4.367, 3.67, 6.129], [4.68, 8.579, 11.502], [9.846, 9.795, 10.969], [9.983, 5.195, 11.364], [8.393, 4.992, 11.082], [0.508, 7.554, 11.97], [2.022, 5.938, 5.961], [6.277, 7.185, 7.979], [0.321, 9.783, 13.435], [3.202, 4.806, 5.995], [3.911, 0.792, 6.665], [8.727, 9.536, 7.176], [6.477, 2.677, 9.519], [3.847, 7.892, 7.73], [10.149, 8.881, 12.328], [3.892, 2.138, 5.707], [4.679, 3.568, 7.719], [0.535, 7.675, 8.065], [0.061, 2.708, 6.255], [7.814, 0.86, 10.859], [7.195, 4.681, 5.757], [7.486, 8.92, 6.344], [1.434, 8.998, 8.308], [0.747, 5.16, 5.245], [8.669, 8.344, 12.899], [3.81, 9.864, 5.884], [0.074, 7.015, 9.476], [7.674, 8.562, 10.554], [5.981, 8.253, 12.452], [4.22, 10.12, 11.688], [7.202, 4.192, 7.295], [10.064, 4.243, 5.906], [7.556, 6.179, 11.796], [3.576, 5.882, 11.033], [5.148, 2.332, 8.647], [7.341, 6.294, 5.696], [0.371, 0.977, 8.511], [3.45, 0.926, 11.012], [2.168, 0.213, 10.241], [2.702, 7.331, 5.372], [9.688, 4.899, 7.358], [8.979, 2.593, 8.331], [5.714, 4.137, 5.279], [1.97, 5.629, 10.812], [4.322, 4.706, 11.754], [8.203, 5.036, 9.498], [9.943, 1.676, 7.38], [3.623, 7.376, 11.735], [5.21, 1.019, 7.661], [2.154, 2.89, 16.672], [9.85, 1.924, 23.597], [3.568, 4.589, 14.683], [10.155, 2.102, 16.406], [1.101, 4.317, 21.581], [2.853, 5.734, 22.062], [1.1, 3.071, 23.169], [8.106, 8.316, 23.172], [9.734, 6.73, 17.997], [6.353, 5.735, 22.062], [8.114, 4.133, 19.469], [3.137, 8.594, 14.658], [8.019, 9.226, 19.446], [4.946, 8.052, 17.514], [2.976, 1.399, 17.89], [6.265, 8.124, 19.687], [8.112, 9.565, 21.59], [10.029, 8.334, 19.217], [1.102, 6.844, 21.782], [9.853, 10.98, 22.075], [1.104, 9.566, 21.589], [1.182, 4.424, 19.448], [7.909, 7.913, 17.803], [9.856, 9.612, 23.552], [2.852, 9.614, 23.545], [8.102, 3.069, 23.167], [2.85, 4.367, 23.537], [2.718, 2.992, 19.242], [6.289, 6.598, 18.003], [9.851, 4.365, 23.542], [4.601, 1.596, 21.778], [5.666, 2.902, 14.759], [8.068, 10.66, 17.933], [6.467, 10.675, 19.978], [1.075, 10.926, 17.993], [4.514, 9.163, 19.424], [4.808, 4.216, 16.165], [4.604, 6.848, 21.774], [7.952, 2.686, 17.928], [6.35, 4.365, 23.533], [2.879, 5.408, 20.018], [2.85, 10.982, 22.071], [6.364, 1.486, 18.469], [2.857, 7.171, 23.59], [6.37, 5.452, 19.781], [8.104, 1.592, 21.783], [9.797, 5.524, 19.953], [3.282, 10.992, 16.055], [2.91, 10.795, 19.89], [2.852, 1.926, 23.593], [0.861, 5.497, 17.825], [1.1, 1.594, 21.784], [4.599, 4.322, 21.579], [6.351, 10.983, 22.07], [6.265, 2.93, 19.817], [6.354, 7.172, 23.59], [8.203, 5.361, 17.876], [8.108, 4.317, 21.581], [8.104, 6.845, 21.778], [9.716, 1.459, 18.259], [4.46, 4.108, 19.48], [4.6, 3.072, 23.163], [4.605, 8.318, 23.168], [9.852, 7.17, 23.594], [9.853, 5.732, 22.067], [9.788, 10.754, 19.956], [1.104, 8.317, 23.173], [6.29, 10.012, 15.038], [6.355, 9.614, 23.542], [2.704, 8.339, 19.168], [4.603, 9.57, 21.586], [6.349, 1.925, 23.591], [1.193, 9.538, 19.52], [4.48, 5.297, 17.878], [4.821, 2.692, 17.652], [7.984, 3.478, 11.528], [10.049, 3.057, 19.361], [6.6, 1.207, 14.01], [1.326, 1.665, 14.424], [-0.064, 2.044, 12.429], [2.961, 1.834, 12.239], [6.26, 5.532, 16.108], [4.759, 10.662, 18.054], [4.599, 9.359, 15.994], [2.12, 10.315, 14.48], [4.21, 3.277, 13.2], [8.54, 1.594, 13.921], [8.4, 3.979, 15.537], [8.774, 9.446, 15.604], [10.135, 7.398, 16.202], [1.821, 6.327, 15.498]]}, "run_times": ["melt and quench of 2 cells with the learned potential PET-MAD, 64 runs (162 atoms): 2,210 to 11,181 s each on 4 vCPUs (AMD EPYC, Intel Xeon).", "r²SCAN relaxation, 127 runs (162 atoms): 112 to 1,257 s each on 16 vCPUs (AMD EPYC, Intel Xeon).", "HSE06 single point, 4 runs (162 atoms): 539 to 985 s each on 16 vCPUs (AMD EPYC, Intel Xeon)."]}